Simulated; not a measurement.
{"formula": "YCo2GeC", "space_group": "Cmcm", "property": "electric field gradients and quadrupole couplings", "method": {"name": "r²SCAN", "program": "dft", "known_error": "In our tests on 74 crystals, none a known magnet or with a U, 83 quadrupole couplings lay typically 10% from the measured ones, but small ones can be far off, and in four salts with nearly degenerate d orbitals Fe's Mössbauer splittings were mostly 1.6 to 3 times too large."}, "notes": ["The gradients are for atoms at rest. Vzz is the tensor's principal value of largest size. A coupling is the size of eQVzz/h, for the isotope's tabulated quadrupole moment Q (Stone, IAEA, INDC(NDS)-0833, 2021).", "The gradients are those of the magnetic state, whose order, uneven filling of the orbitals or slight distortion can give a site a gradient or an asymmetry that the structure's symmetry forbids. Where it makes a site's atoms differ, the largest is given. An NQR line leaves out the hyperfine field of that order, which would split it."], "caution": "Some of these results are doubtful; see the notes after them.", "structure": {"cell": {"a": 3.754, "b": 10.574, "c": 6.797}, "sites": [["Y", "4c", 0, 0.4492, 0.25], ["Co", "8f", 0, 0.1603, 0.0564], ["Ge", "4c", 0, 0.729, 0.25], ["C", "4a", 0, 0, 0]], "relaxed_in": "r²SCAN", "starting_structure": "a calculated one from the Alexandria database"}, "values": {"sites": {"Y": {"Vzz_1e21_V_per_m2": 3.27, "asymmetry": 0.9}, "Co": {"Vzz_1e21_V_per_m2": 4.38, "asymmetry": 0.27, "Vzz_axis": "along b", "isotope": "59Co", "quadrupole_coupling_size_MHz": 44.5, "highest_NQR_line_MHz": 9.46}, "Ge": {"Vzz_1e21_V_per_m2": 5.48, "asymmetry": 0.24, "isotope": "73Ge", "quadrupole_coupling_size_MHz": 26.0, "highest_NQR_line_MHz": 4.31}, "C": {"Vzz_1e21_V_per_m2": -2.99, "asymmetry": 0.5}}}, "ground_state": {"method": "r²SCAN", "program": "dft", "energy_above_hull_meV_per_atom": 0, "magnetic_order": "antiferromagnetic"}, "notes_on_the_results": {"notes": ["By Löwdin's projections, Co's d orbitals hold 7.86 electrons, and dxy + dx²−y² − (dxz + dyz)/2 − dz² is +0.35, with z along the axis of Vzz. These counts move charge from anions to cations, so they compare only between sites with like neighbours, and to about 0.03 electron. A positive imbalance makes Vzz more positive, but uneven p orbitals, which aren't counted, often outweigh it.", "At Y, Ge and C, a coarser mesh of k-points may change the gradient by up to a quarter, or by 0.04 × 10²¹ V/m² where it is small.", "Where the asymmetry is near 1, Vzz's sign and axis say little.", "The remaining notes are on the crystal's structure and ground state.", "DFT often gives a metal weak moments that the real one lacks, so this one's may not be real."]}, "run_times": {"this_property": ["r²SCAN single point with electric field gradients, 2 runs (20 atoms, spin-polarised): 55 s (336 k-points) and 70 s (700 k-points) on 16 vCPUs (AMD EPYC).", "r²SCAN single point (20 atoms, 400 k-points, spin-polarised): 78 s on 16 vCPUs (AMD EPYC).", "Together these used 54 vCPU-minutes."]}}